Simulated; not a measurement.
{"formula": "Nd5Co21B4", "space_group": "P6/mmm", "property": "plasma frequency and Fermi velocity", "method": {"name": "r²SCAN", "program": "Our DFT code and BoltzTraP2 26.3.1", "known_error": "In our tests on 28 metals, its plasma frequencies missed the measured ones by 13% in the median and were mostly too high, most of all in the magnets Fe and FeSn, at 1.7 and 2.6 times the measured."}, "notes": ["BoltzTraP2 interpolated the bands from 1813 irreducible k-points. The sums over the Fermi surface are at 300 K, without spin–orbit coupling. The plasma frequency is Drude's, unscreened. All electrons are taken to have one mean free path λ, which isn't calculated. Correlations that make electrons heavier are left out.", "These are the figures of the magnetic order that is given, and can change much with that order.", "The remaining notes are on the crystal's structure and ground state.", "Nd is calculated as trivalent, with its 4f electrons held in the core, so their moment and levels are left out. Its PAW file is pslibrary's, regenerated with an added f projector that was set by agreement with VASP.", "r²SCAN puts the magnetic metals Cr, Fe and Co too low in energy beside many of their compounds, so one that has been made can seem unstable, most of all where that element is among its competing phases.", "r²SCAN can give a metal moments that are too large, or that the real one lacks, and can choose the wrong order."], "caution": "The crystal's structure or ground state is in some doubt; see the notes after the results.", "values": {"plasma_frequency_eV": 2.5, "rms_fermi_velocity_1e5_m_per_s": 2.08, "resistivity_times_mean_free_path_1e-16_ohm_m2": 22.3, "lowest_plasma_frequency_eV": 2.29, "highest_plasma_frequency_eV": 2.86, "resistivity_times_mean_free_path_along_best_axis_1e-16_ohm_m2": 20.8, "resistivity_times_mean_free_path_along_worst_axis_1e-16_ohm_m2": 26.1, "spin_polarisation_of_current_percent": 53}, "structure": {"cell": {"a": 5.102, "c": 17.368}, "sites": [["Nd", "1a", 0, 0, 0], ["Nd", "2e", 0, 0, 0.195], ["Nd", "2e", 0, 0, 0.391], ["Co", "2c", "1/3", "2/3", 0], ["Co", "3g", 0.5, 0, 0.5], ["Co", "4h", "1/3", "2/3", 0.3903], ["Co", "6i", 0.5, 0, 0.1119], ["Co", "6i", 0.5, 0, 0.2778], ["B", "4h", "1/3", "2/3", 0.1947]], "relaxed_in": "r²SCAN", "starting_structure": "a measured one from the Crystallography Open Database"}, "ground_state": {"method": "r²SCAN", "program": "our DFT code", "energy_above_hull_meV_per_atom": 70, "magnetic_order_without_4f_moments": "ferromagnetic", "kind_of_order_is_decided_in_this_method": false}, "notes_on_the_results": {"notes": ["The plasma frequency is 2.29 eV in the ab plane and 2.86 along c, with a root mean square of 2.50.", "The resistivity times λ is 20.8 × 10⁻¹⁶ Ω m² in the ab plane and 26.1 along c, with a harmonic mean of 22.3.", "The mean plasma frequency is 2.18 eV for the majority spin and 1.21 eV for the minority spin, which add in squares. In these sums the two spins have 0.15 and 0.57 states per eV and atom, with root-mean-square velocities of 3.96 and 1.14 × 10⁵ m/s. With one relaxation time, the current's spin polarisation is 53%, in favour of the majority spin.", "The remaining notes are on the crystal's structure and ground state.", "The magnetic order is undecided, since no other order was obtained on this structure.", "A distortion to a lower symmetry shifts atoms by up to 0.03 Å, which is averaged out in the structure that is given."]}, "run_times": {"this_property": ["Our DFT code, r²SCAN single point with band energies, 28 runs (30 atoms, 300 k-points, spin-polarised): from 79 s (bands at 50 k-points) to 6.2 min (bands at 165 k-points) on 16 vCPUs, summing to 92 min.", "BoltzTraP2, band interpolation and Boltzmann transport, 5 runs (30 atoms, 45 bands): from 5 s (50 irreducible k-points) to 29 s (1,813 irreducible k-points) on 4 vCPUs (Intel Xeon), summing to 56 s.", "Together these used 25 vCPU-hours."]}}